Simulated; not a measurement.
{"series": "Core levels after adsorption of the methylaluminium chlorides on bare W(110)", "what_changes": "the number of Cl", "about": "These values are gathered from the members' own records, and the series may have further members that aren't given here. A pair of members is compared in the methods that have both. The methods disagree on it if two put it in opposite orders, each by more than any stated margin, and it's otherwise too close to tell if one is within that margin. Signs are counted likewise. A percentage is null where the mean size is within the margin. Agreement between methods doesn't show that they're right.", "quantities": [{"quantity": "Al 2p3/2 binding energy from the Fermi level, in eV", "methods_and_checks": ["Plane-wave PAW DFT in VASP 6.6.1, as the difference of total energies with and without a core hole, corrected on a surface for the hole's periodic images. Each functional takes the same structure, which r²SCAN+rVV10 in our DFT code relaxed, mostly from a learned potential's proposal. Each element's binding energies are tied to one measured line, so the functionals' agreement on their size shows little, and it's their changes between members that test them. The runs have a frozen core, and on our test molecules r²SCAN's 2p shifts of Al, Si, P and S were on average 6 to 7% larger than all-electron PySCF's, by up to 0.6 eV, and some metals' were off by as large a share or more. A small shift whose initial- and final-state parts nearly cancel can be off by a larger one. A member with unlike atoms of an element gives the sort that its note names. Unless the quantity names an element, that atom can be of another element from one member to the next, as the one that binds comes first. Outside metals each face has its own zero, its vacuum level, so a change of binding energy between faces includes that of their potentials, and spectra wouldn't show it as it stands. Members can differ in their site and coverage, and their own records have the known errors."], "members": [{"member": "AlMe3", "note": "2p3/2 of Al in AlMe3, bonded to 3 C, and to 3 W of the surface; its sort is unchecked against measurements", "r²SCAN": 72.16, "RPBE": 72.22, "PBEsol": 72.17}, {"member": "AlCl3", "note": "2p3/2 of Al in AlCl3, bonded to 3 Cl, and to 3 W of the surface; its sort is unchecked against measurements", "r²SCAN": 73.82, "RPBE": 73.77, "PBEsol": 73.7}], "agreement": {"margin": 0.1, "all methods": {"on_each_member's_sign": {"agree": 2, "disagree": 0}, "on_each_pair's_order": {"agree": 1, "disagree": 0}}, "RPBE against r²SCAN": {"on_each_member's_sign": {"agree": 2, "disagree": 0}, "on_each_pair's_order": {"agree": 1, "disagree": 0}, "mean_difference": 0.005, "mean_absolute_difference_as_percent_of_the_mean_size": 0.1, "mean_absolute_difference_in_changes_between_members_as_percent_of_their_mean_size": 6.6}, "PBEsol against r²SCAN": {"on_each_member's_sign": {"agree": 2, "disagree": 0}, "on_each_pair's_order": {"agree": 1, "disagree": 0}, "mean_difference": -0.055, "mean_absolute_difference_as_percent_of_the_mean_size": 0.1, "mean_absolute_difference_in_changes_between_members_as_percent_of_their_mean_size": 7.8}}}, {"quantity": "shift of the named atom's line from the free molecule's, in eV", "methods_and_checks": ["Plane-wave PAW DFT in VASP 6.6.1, as the difference of total energies with and without a core hole, corrected on a surface for the hole's periodic images. Each functional takes the same structure, which r²SCAN+rVV10 in our DFT code relaxed, mostly from a learned potential's proposal. Each element's binding energies are tied to one measured line, so the functionals' agreement on their size shows little, and it's their changes between members that test them. The runs have a frozen core, and on our test molecules r²SCAN's 2p shifts of Al, Si, P and S were on average 6 to 7% larger than all-electron PySCF's, by up to 0.6 eV, and some metals' were off by as large a share or more. A small shift whose initial- and final-state parts nearly cancel can be off by a larger one. A member with unlike atoms of an element gives the sort that its note names. Unless the quantity names an element, that atom can be of another element from one member to the next, as the one that binds comes first. Outside metals each face has its own zero, its vacuum level, so a change of binding energy between faces includes that of their potentials, and spectra wouldn't show it as it stands. Members can differ in their site and coverage, and their own records have the known errors."], "members": [{"member": "AlMe3", "note": "2p3/2 of Al in AlMe3, bonded to 3 C, and to 3 W of the surface; counted from free AlMe3's Al bonded to 3 C; its sort is unchecked against measurements", "r²SCAN": -2.26, "RPBE": -2.38, "PBEsol": -2.23}, {"member": "AlCl3", "note": "2p3/2 of Al in AlCl3, bonded to 3 Cl, and to 3 W of the surface; counted from free AlCl3's Al bonded to 3 Cl; its sort is unchecked against measurements", "r²SCAN": -3.9, "RPBE": -3.94, "PBEsol": -3.79}], "agreement": {"margin": 0.1, "all methods": {"on_each_member's_sign": {"agree": 2, "disagree": 0}, "on_each_pair's_order": {"agree": 1, "disagree": 0}}, "RPBE against r²SCAN": {"on_each_member's_sign": {"agree": 2, "disagree": 0}, "on_each_pair's_order": {"agree": 1, "disagree": 0}, "mean_difference": -0.08, "mean_absolute_difference_as_percent_of_the_mean_size": 2.6, "mean_absolute_difference_in_changes_between_members_as_percent_of_their_mean_size": 4.9}, "PBEsol against r²SCAN": {"on_each_member's_sign": {"agree": 2, "disagree": 0}, "on_each_pair's_order": {"agree": 1, "disagree": 0}, "mean_difference": 0.07, "mean_absolute_difference_as_percent_of_the_mean_size": 2.3, "mean_absolute_difference_in_changes_between_members_as_percent_of_their_mean_size": 4.9}}}, {"quantity": "shift from the substrate's own line, of a surface atom that the species has changed, in eV", "methods_and_checks": ["Plane-wave PAW DFT in VASP 6.6.1, as the difference of total energies with and without a core hole, corrected on a surface for the hole's periodic images. Each functional takes the same structure, which r²SCAN+rVV10 in our DFT code relaxed, mostly from a learned potential's proposal. Each element's binding energies are tied to one measured line, so the functionals' agreement on their size shows little, and it's their changes between members that test them. The runs have a frozen core, and on our test molecules r²SCAN's 2p shifts of Al, Si, P and S were on average 6 to 7% larger than all-electron PySCF's, by up to 0.6 eV, and some metals' were off by as large a share or more. A small shift whose initial- and final-state parts nearly cancel can be off by a larger one. A member with unlike atoms of an element gives the sort that its note names. Unless the quantity names an element, that atom can be of another element from one member to the next, as the one that binds comes first. Outside metals each face has its own zero, its vacuum level, so a change of binding energy between faces includes that of their potentials, and spectra wouldn't show it as it stands. Members can differ in their site and coverage, and their own records have the known errors."], "members": [{"member": "AlMe3", "note": "4f7/2 of surface W bonded to H and 10 W, and to C and Al of the species; its sort is unchecked against measurements", "r²SCAN": -0.12, "RPBE": -0.12, "PBEsol": -0.11}, {"member": "AlCl3", "note": "4f7/2 of surface W bonded to 10 W, and to Cl and Al of the species; its sort is unchecked against measurements", "r²SCAN": -0.06, "RPBE": -0.05, "PBEsol": -0.04}], "agreement": {"margin": 0.1, "all methods": {"on_each_member's_sign": {"agree": 1, "disagree": 0, "too_close_to_tell": 1}, "on_each_pair's_order": {"agree": 0, "disagree": 0, "too_close_to_tell": 1}}, "RPBE against r²SCAN": {"on_each_member's_sign": {"agree": 1, "disagree": 0, "too_close_to_tell": 1}, "on_each_pair's_order": {"agree": 0, "disagree": 0, "too_close_to_tell": 1}, "mean_difference": 0.005, "mean_absolute_difference_as_percent_of_the_mean_size": null, "mean_absolute_difference_in_changes_between_members_as_percent_of_their_mean_size": null}, "PBEsol against r²SCAN": {"on_each_member's_sign": {"agree": 1, "disagree": 0, "too_close_to_tell": 1}, "on_each_pair's_order": {"agree": 0, "disagree": 0, "too_close_to_tell": 1}, "mean_difference": 0.015, "mean_absolute_difference_as_percent_of_the_mean_size": null, "mean_absolute_difference_in_changes_between_members_as_percent_of_their_mean_size": null}}}]}